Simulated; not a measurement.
{"material": "amorphous SiO₂/largely crystalline HfO₂ with an oxide layer of 75% Sn and 25% Sc", "family": "dipole layers between amorphous silica and largely crystalline hafnia", "design": {"dopant": "Sc", "codopant": "Sn", "share": 75}, "added_cations_1e14_per_cm2": {"Sc": 1.81, "Sn": 5.44}, "method": "Learned potentials made this structure. NEP89 quenched the two films, and PET-MAD relaxed them, and then, with every mass set to 25 u, melted the middle of the stack at 5000 K, held it at 3200 K for 4.5 ps, cooled it to 1400 K in 9 ps and then to 100 K, and relaxed it. r²SCAN at 500 eV (PAW, Γ point, dipole correction) then relaxed it for up to 12 steps, towards 0.12 eV/Å. Atoms tagged 0 stayed where the potentials put them, and those tagged 2 moved as one body. The undoped stacks' and crystalline oxides' values were calculated beforehand in the DFT code, with the same PAW files. A threshold shift is the vacuum step of a blank, which is the same stack with a layer of HfO₂, less this stack's.", "check_against_measurements": "This method missed its check: for six elements, differences between mean shifts were 0.32 V off, where 0.25 was allowed and predicting no change gives 0.44. That supports a large change's direction, and not its size. The other quantities are unchecked. Measured with Sc alone, in other stacks: −0.05 V for a whole film of its oxide, with fixed charge taken out (Adachi et al., ECS Transactions 11(4), 157, 2007). No measured shift was compared for Sn.", "limits": "There is no silicon channel, gate metal or fixed charge, and the layer was put at the interface by hand. The potentials have no explicit long-range electrostatics. PET-MAD's energies favour large dipoles more than r²SCAN's do, so it probably exaggerates differences between layers. The slab's free faces can set its gap. The melt's height is fixed by an assumed volume for each oxide, which the added thickness mostly repeats.", "note": "This is one small glass. Its step scatters from glass to glass by 0.6 to 1.2 V, depending on the layer, so only the mean of many is a prediction. A state's shares are as the DFT code divides it among the atoms, and another division would give other shares.", "zero_of_the_shifts": "The blank only adds HfO₂ to HfO₂, which should shift nothing, yet its vacuum step lies 0.26 ± 0.05 V from that of the stack with no layer, for an unknown cause. So the zero of these shifts is unsure by about that much, and those from the blank were mostly more negative than the measured ones. This layer's mean shift is negative from the blank and positive from the stack with no layer, so the calculation doesn't show which way it moves a threshold.", "threshold_shift_of_all_cells_V": {"mean": -0.063, "standard_error": 0.071, "cells": 120, "mean_from_the_stack_with_no_layer": 0.221}, "r2SCAN": {"vacuum_step_hafnia_less_silica_eV": -1.353, "slab_gap_eV": 2.566, "highest_filled_state_shares": {"O": 0.95, "Si": 0.0, "Hf": 0.01, "Sn": 0.01, "Sc": 0.02}, "lowest_empty_state_shares": {"O": 0.56, "Si": 0.02, "Hf": 0.05, "Sn": 0.36, "Sc": 0.01}, "threshold_shift_V": -0.206, "largest_force_left_eV_per_angstrom": 0.089, "dopants": {"Sc": {"effective_coordination_number": 4.87, "oxygen_bond_angstrom": 2.085, "share_of_its_oxygens_on_Si": 0.0, "share_of_its_oxygens_on_Hf": 0.82}, "Sn": {"effective_coordination_number": 4.83, "oxygen_bond_angstrom": 2.021, "share_of_its_oxygens_on_Si": 0.36, "share_of_its_oxygens_on_Hf": 0.6}}, "Si_O_Si_bridges": 42, "oxygens_on_one_Si": 12, "O_O_bonds": 0}, "structure_from_the_learned_potentials": {"cell_angstrom": [10.5, 10.5, 29.0], "elements": "O O Si O O O O Si Si O O Si O O O Si O O Si Si Si O O Si O O O Si O O Si Si O O O O O Si Si O O O Si Si O O Si O O Si O O O O O O O O O Si O Si Si O O O O Si Si O O Si O Hf O Hf O Hf Hf O O Hf Hf O O O O Hf O O O O O O O Hf O Hf O Hf O Hf O O Hf O O Hf O O O Hf O Hf O O O O O Hf O O O Hf O O O O Hf Hf O Hf Hf Hf O O O Hf O O O O O Hf O Sn Sn O O O O O O Sc O Sn O O O Sn Sn O O Sc O O Sn", "tags": "01110100010100111001001000001100110001001010111011101010000110101111011111221112112122221122211211111212211122222222111112111212122112122221122211111111111111111111111", "positions_angstrom": [[2.293, 9.936, 7.071], [6.934, 10.394, 10.412], [4.918, 4.634, 11.546], [2.567, 5.748, 10.39], [10.026, 10.475, 7.276], [7.334, 9.118, 12.614], [7.614, 9.796, 5.968], [3.198, 8.731, 6.477], [0.568, 2.601, 8.544], [4.33, 0.316, 13.159], [9.346, 1.275, 5.179], [4.088, 10.354, 11.607], [1.461, 1.271, 8.552], [9.196, 4.045, 5.311], [4.264, 5.12, 12.934], [6.52, 6.313, 9.639], [6.353, 3.914, 11.83], [6.15, 9.936, 8.123], [1.002, 10.329, 7.971], [7.733, 4.726, 11.526], [3.392, 6.002, 7.353], [3.493, 7.612, 7.63], [0.502, 2.18, 11.972], [0.441, 7.893, 5.676], [5.853, 1.203, 6.161], [0.282, 7.858, 7.318], [1.754, 5.787, 7.42], [6.083, 5.442, 6.618], [6.976, 7.784, 10.158], [4.568, 0.702, 10.27], [0.398, 6.431, 8.129], [9.341, 2.633, 6.1], [7.703, 5.276, 10.007], [3.924, 3.635, 10.724], [2.081, 8.043, 5.405], [0.166, 2.857, 7.002], [4.703, 9.292, 5.995], [2.958, 4.371, 9.639], [6.062, 10.117, 6.507], [10.09, 9.16, 5.095], [4.248, 5.445, 15.55], [6.029, 2.026, 8.622], [4.238, 6.241, 14.108], [9.2, 10.286, 5.871], [0.923, 9.436, 9.334], [1.575, 3.687, 9.195], [1.207, 9.424, 10.922], [9.614, 5.577, 7.533], [8.44, 1.429, 11.726], [3.635, 4.853, 16.892], [9.805, 2.453, 9.579], [6.267, 6.156, 8.062], [2.982, 7.206, 13.969], [4.55, 5.86, 6.152], [2.482, 10.324, 11.413], [10.116, 6.56, 5.165], [7.469, 5.895, 5.845], [5.995, 3.833, 6.622], [8.076, 2.392, 7.08], [5.9, 0.555, 9.337], [4.956, 8.962, 11.437], [9.087, 5.544, 5.956], [9.614, 2.404, 11.208], [3.85, 4.76, 8.323], [7.98, 5.904, 12.618], [1.636, 7.943, 11.369], [5.257, 5.912, 10.579], [1.251, 6.455, 10.965], [6.465, 2.39, 7.104], [9.087, 3.881, 11.694], [0.224, 6.518, 9.696], [6.562, 8.988, 11.142], [6.446, 4.606, 20.163], [8.232, 0.604, 19.787], [4.746, 0.55, 21.895], [8.238, 1.812, 23.474], [1.517, 9.566, 14.236], [1.383, 5.47, 19.324], [7.215, 7.964, 14.636], [6.484, 2.963, 23.903], [4.567, 7.459, 18.556], [6.534, 8.609, 18.362], [9.984, 4.398, 22.372], [8.27, 9.996, 18.02], [4.745, 5.8, 21.89], [9.991, 0.521, 23.848], [1.235, 0.555, 21.891], [4.74, 7.059, 23.471], [3.567, 1.964, 19.177], [6.56, 9.817, 20.213], [9.994, 8.213, 23.901], [8.241, 8.528, 22.088], [4.743, 8.527, 22.083], [7.204, 9.849, 15.142], [6.592, 7.162, 19.825], [4.739, 1.812, 23.474], [9.411, 2.143, 19.813], [4.833, 5.898, 19.757], [7.12, 1.861, 14.666], [9.754, 3.392, 18.384], [2.689, 5.836, 17.726], [1.236, 1.812, 23.473], [1.288, 3.48, 18.887], [1.235, 3.279, 22.082], [1.237, 7.063, 23.468], [3.284, 9.688, 20.163], [2.675, 3.579, 16.479], [4.749, 0.567, 19.806], [6.495, 0.522, 23.846], [4.738, 3.274, 22.079], [2.988, 5.77, 23.833], [9.991, 9.65, 22.375], [8.234, 5.805, 21.891], [2.987, 4.393, 22.369], [8.236, 3.278, 22.084], [1.23, 5.803, 21.888], [8.044, 4.826, 18.161], [0.026, 5.136, 17.375], [8.905, 6.893, 14.776], [10.431, 8.998, 18.529], [1.432, 7.703, 19.04], [2.988, 8.21, 23.899], [1.408, 10.361, 18.165], [3.17, 0.164, 14.863], [9.969, 4.895, 20.095], [6.489, 5.77, 23.847], [9.109, 7.357, 18.734], [6.488, 8.212, 23.905], [3.083, 8.82, 18.319], [6.494, 9.645, 22.377], [8.246, 0.554, 21.893], [2.137, 1.785, 17.842], [8.209, 5.98, 19.841], [6.487, 4.397, 22.374], [3.448, 1.065, 16.554], [9.986, 2.964, 23.901], [2.988, 0.521, 23.842], [8.24, 7.06, 23.475], [2.987, 2.962, 23.899], [5.004, 9.9, 18.11], [9.759, 9.772, 20.233], [1.24, 8.53, 22.077], [9.985, 5.771, 23.843], [2.991, 9.646, 22.374], [1.884, 1.606, 14.42], [7.679, 0.559, 13.308], [9.736, 5.5, 13.516], [6.425, 1.82, 19.573], [0.816, 5.928, 14.982], [9.801, 3.806, 14.538], [7.983, 2.381, 17.467], [3.092, 5.021, 20.249], [10.47, 9.928, 11.81], [8.219, 0.959, 16.006], [5.581, 7.121, 14.099], [0.564, 0.673, 13.26], [9.437, 0.507, 14.38], [4.908, 4.504, 17.964], [0.204, 2.343, 16.865], [6.565, 3.408, 18.426], [0.819, 3.99, 15.765], [0.631, 5.682, 12.198], [2.967, 8.853, 16.276], [9.213, 6.635, 16.768], [0.047, 8.167, 16.588], [7.195, 7.58, 16.701], [1.573, 7.816, 15.222]]}, "structure_after_r2SCAN": {"cell_angstrom": [10.5, 10.5, 29.0], "elements": "O O Si O O O O Si Si O O Si O O O Si O O Si Si Si O O Si O O O Si O O Si Si O O O O O Si Si O O O Si Si O O Si O O Si O O O O O O O O O Si O Si Si O O O O Si Si O O Si O Hf O Hf O Hf Hf O O Hf Hf O O O O Hf O O O O O O O Hf O Hf O Hf O Hf O O Hf O O Hf O O O Hf O Hf O O O O O Hf O O O Hf O O O O Hf Hf O Hf Hf Hf O O O Hf O O O O O Hf O Sn Sn O O O O O O Sc O Sn O O O Sn Sn O O Sc O O Sn", "tags": "01110100010100111001001000001100110001001010111011101010000110101111011111221112112122221122211211111212211122222222111112111212122112122221122211111111111111111111111", "positions_angstrom": [[2.293, 9.936, 7.071], [6.96, 10.422, 10.391], [5.033, 4.557, 11.486], [2.656, 5.753, 10.349], [10.026, 10.475, 7.276], [7.465, 9.111, 12.53], [7.614, 9.796, 5.968], [3.198, 8.731, 6.477], [0.568, 2.601, 8.544], [4.55, 0.353, 13.031], [9.346, 1.275, 5.179], [4.173, 10.324, 11.536], [1.461, 1.271, 8.552], [9.196, 4.045, 5.311], [4.441, 5.031, 12.902], [6.606, 6.302, 9.623], [6.477, 3.837, 11.733], [6.15, 9.936, 8.123], [1.002, 10.329, 7.971], [7.843, 4.693, 11.495], [3.392, 6.002, 7.353], [3.493, 7.612, 7.63], [0.605, 2.128, 11.896], [0.441, 7.893, 5.676], [5.853, 1.203, 6.161], [0.282, 7.858, 7.318], [1.754, 5.787, 7.42], [6.083, 5.442, 6.618], [7.06, 7.781, 10.116], [4.56, 0.666, 10.187], [0.398, 6.431, 8.129], [9.341, 2.633, 6.1], [7.815, 5.289, 9.992], [3.979, 3.601, 10.691], [2.081, 8.043, 5.405], [0.166, 2.857, 7.002], [4.703, 9.292, 5.995], [2.985, 4.343, 9.635], [6.062, 10.117, 6.507], [10.09, 9.16, 5.095], [4.67, 5.533, 15.444], [6.029, 2.026, 8.622], [4.538, 6.24, 13.975], [9.2, 10.286, 5.871], [0.965, 9.433, 9.336], [1.585, 3.679, 9.212], [1.272, 9.402, 10.918], [9.614, 5.577, 7.533], [8.515, 1.399, 11.695], [4.077, 4.882, 16.76], [9.804, 2.444, 9.559], [6.267, 6.156, 8.062], [3.281, 7.206, 13.828], [4.55, 5.86, 6.152], [2.559, 10.282, 11.429], [10.116, 6.56, 5.165], [7.469, 5.895, 5.845], [5.995, 3.833, 6.622], [8.076, 2.392, 7.08], [5.919, 0.555, 9.311], [5.031, 8.929, 11.363], [9.087, 5.544, 5.956], [9.691, 2.366, 11.188], [3.85, 4.76, 8.323], [8.107, 5.834, 12.626], [1.7, 7.919, 11.356], [5.362, 5.866, 10.566], [1.337, 6.437, 10.926], [6.465, 2.39, 7.104], [9.2, 3.849, 11.689], [0.266, 6.512, 9.699], [6.641, 8.987, 11.094], [6.924, 4.657, 20.005], [8.709, 0.641, 19.638], [5.247, 0.624, 21.738], [8.739, 1.886, 23.317], [1.76, 9.6, 14.164], [1.859, 5.512, 19.194], [7.489, 7.92, 14.515], [6.985, 3.037, 23.746], [5.008, 7.521, 18.42], [6.966, 8.646, 18.218], [10.485, 4.472, 22.214], [8.664, 10.072, 17.838], [5.246, 5.874, 21.732], [10.492, 0.596, 23.691], [1.735, 0.629, 21.733], [5.241, 7.134, 23.314], [4.069, 2.024, 19.006], [7.036, 9.868, 20.057], [10.494, 8.287, 23.744], [8.742, 8.602, 21.931], [5.244, 8.601, 21.925], [7.396, 9.795, 15.048], [7.049, 7.201, 19.669], [5.24, 1.886, 23.317], [9.863, 2.195, 19.637], [5.302, 5.95, 19.598], [7.25, 1.839, 14.637], [10.212, 3.453, 18.226], [3.151, 5.863, 17.611], [1.736, 1.887, 23.316], [1.752, 3.534, 18.775], [1.736, 3.353, 21.924], [1.738, 7.137, 23.311], [3.77, 9.758, 20.008], [3.112, 3.626, 16.322], [5.24, 0.63, 19.651], [6.995, 0.596, 23.688], [5.239, 3.348, 21.922], [3.488, 5.844, 23.676], [10.492, 9.724, 22.217], [8.734, 5.88, 21.734], [3.487, 4.467, 22.212], [8.736, 3.352, 21.926], [1.73, 5.877, 21.731], [8.501, 4.903, 18.006], [0.49, 5.192, 17.253], [9.238, 6.933, 14.634], [10.907, 9.031, 18.364], [1.901, 7.767, 18.868], [3.489, 8.284, 23.742], [1.873, 10.411, 18.027], [3.43, 0.223, 14.743], [10.436, 4.959, 19.948], [6.99, 5.844, 23.69], [9.545, 7.43, 18.575], [6.989, 8.286, 23.747], [3.547, 8.909, 18.156], [6.994, 9.719, 22.22], [8.747, 0.629, 21.735], [2.587, 1.849, 17.73], [8.688, 6.05, 19.693], [6.988, 4.471, 22.216], [3.836, 1.111, 16.396], [10.486, 3.038, 23.744], [3.489, 0.595, 23.684], [8.74, 7.134, 23.318], [3.488, 3.036, 23.742], [5.465, 9.971, 17.945], [10.234, 9.825, 20.059], [1.741, 8.604, 21.92], [10.485, 5.845, 23.686], [3.492, 9.72, 22.217], [2.109, 1.645, 14.309], [7.779, 0.536, 13.277], [9.907, 5.435, 13.448], [6.911, 1.88, 19.408], [1.125, 5.944, 14.862], [10.108, 3.808, 14.53], [8.424, 2.478, 17.273], [3.581, 5.067, 20.105], [10.559, 9.897, 11.836], [8.419, 0.924, 15.947], [5.873, 7.117, 13.874], [0.736, 0.67, 13.23], [9.595, 0.524, 14.319], [5.37, 4.542, 17.802], [0.685, 2.397, 16.751], [7.032, 3.479, 18.273], [1.24, 4.022, 15.612], [0.784, 5.581, 12.133], [3.342, 8.882, 16.107], [9.616, 6.646, 16.623], [0.425, 8.198, 16.439], [7.569, 7.558, 16.576], [1.914, 7.834, 15.085]]}, "run_times": ["melt and quench of 2 cells with the learned potential PET-MAD, 64 runs (167 atoms): 2,119 to 5,516 s each on 4 vCPUs (AMD EPYC, Intel Xeon).", "r²SCAN relaxation, 127 runs (167 atoms): 116 to 1,240 s each on 16 vCPUs (AMD EPYC, Intel Xeon).", "HSE06 single point, 4 runs (167 atoms): 439 to 842 s each on 16 vCPUs (AMD EPYC, Intel Xeon)."]}